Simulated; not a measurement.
{"formula": "FeNb3(PO4)6", "space_group": "R3", "property": "surface energy and band edges", "of": {"face": "(1 0 -1 1)", "terminations": ["FeO, with O at 0.50 Å beneath it as cut", "O, with PO at 0.24 Å, O at 0.49 Å and O at 0.61 Å beneath it as cut"]}, "method": {"name": "r²SCAN+U (U = 2.5 eV on Fe) on a slab, with HSE06 for the band edges that are marked so", "program": "dft"}, "notes": ["The cut breaks 4.4 Fe–O (1.98 to 2.01 Å), 3.0 P–O (1.55 Å) and 1.5 Nb–O (1.99 Å) bonds per nm², for the two new faces together.", "The slab's two sides differ, so its energy and stress are their means, and any pair of numbers is in the order of the terminations.", "With a U, the d or f electrons at a face may have several states, and no other was sought.", "The slab is bare and stoichiometric. A learned potential (PET-OMat) chose its cut and starting positions, from which r²SCAN+U relaxed it, with its middle held.", "The remaining notes are on the crystal's structure and ground state.", "In our tests on oxides, the gap in r²SCAN with a U missed measured ones by 0.5 eV on average, and was about as often too wide as too narrow.", "r²SCAN+U can choose the wrong magnetic order, or give one to a crystal that really has none."], "caution": "Some of these results are doubtful; see the notes after them.", "values": {"mean_surface_energy_J_per_m2": null, "ionisation_energy_eV": null, "electron_affinity_eV": null}, "structure": {"cell": {"a": 8.647, "c": 22.244}, "sites": [["Fe", "3a", 0, 0, 0.0007], ["Nb", "3a", 0, 0, 0.2182], ["Nb", "3a", 0, 0, 0.5], ["Nb", "3a", 0, 0, 0.7164], ["P", "9b", 0.003, 0.2796, 0.1066], ["P", "9b", 0.0045, 0.7178, 0.6092], ["O", "9b", 0.0122, 0.8233, 0.5524], ["O", "9b", 0.0465, 0.2087, 0.7639], ["O", "9b", 0.0523, 0.2092, 0.0532], ["O", "9b", 0.0179, 0.824, 0.2671], ["O", "9b", 0.1519, 0.474, 0.1183], ["O", "9b", 0.1615, 0.4722, 0.8311], ["O", "9b", 0.1743, 0.7093, 0.3298], ["O", "9b", 0.1753, 0.7171, 0.6167]], "relaxed_in": "r²SCAN+U (U = 2.5 eV on Fe)", "starting_structure": "a calculated one from the Materials Project", "slab": {"atoms": 102, "thickness_A": 21.3, "surface_cell": {"a": 8.65, "b": 8.94, "gamma": 118.9}}}, "ground_state": {"method": "r²SCAN+U", "program": "dft", "energy_above_hull_meV_per_atom": 0, "magnetic_order": "ferromagnetic", "kind_of_order_is_decided_in_this_method": false}, "notes_on_the_results": {"notes": ["The slab, or the cell that it's set against, may not have kept the crystal's state of spins and orbitals, since the slab has under a quarter of that cell's gap. So its figures are unreliable, and none is given as a value.", "The remaining notes are on the crystal's structure and ground state.", "The magnetic order is undecided, since the lowest states are too close to rank with confidence. The spins lie 8.6 Å or more apart and hardly couple, so they would be paramagnetic at all but the lowest temperatures."], "on_the_method": {"known_error": "None applies, since it gives no value."}}, "run_times": {"this_property": ["The learned potential PET-OMat, first guess at the structure, which DFT may not use (34 atoms): 17 s on 4 vCPUs (AMD EPYC).", "The learned potential PET-OMat, screening and relaxations of candidate slabs, 7 runs: from 7 s (at most 96 atoms) to 11 min (at most 200 atoms, 11 faces) on 16 vCPUs, summing to 29 min.", "r²SCAN+U single point, 28 runs (spin-polarised): from 31 s (34 atoms, 36 k-points) to 48 min (102 atoms, 49 k-points, cell with vacuum) on 16 vCPUs, summing to 4.8 h.", "r²SCAN+U single point, 4 runs (170 atoms, 35 k-points, spin-polarised, cell with vacuum): 27 to 47 min each on 32 vCPUs (Intel Xeon), summing to 2.4 h.", "r²SCAN+U relaxation in a fixed cell, 9 runs (spin-polarised, cell with vacuum): from 3.6 min (68 atoms, 4 k-points, 12 steps) to 25 min (102 atoms, 25 k-points, 9 steps) on 16 vCPUs, summing to 1.8 h.", "r²SCAN+U relaxation in a fixed cell (170 atoms, 15 k-points, spin-polarised, cell with vacuum, 6 steps): 26 min on 32 vCPUs (Intel Xeon).", "r²SCAN+U single point with band energies, 3 runs (spin-polarised, cell with vacuum): from 8.7 min to 26 min (both of those: 170 atoms, 12 k-points, bands at 17 k-points) on 16 vCPUs, summing to 58 min.", "r²SCAN+U single point with band energies (34 atoms, 16 k-points, bands at 1 k-point, spin-polarised): 32 s on 4 vCPUs (Intel Xeon).", "r²SCAN+U single point with band energies (170 atoms, 35 k-points, bands at 17 k-points, spin-polarised, cell with vacuum): 34 min on 32 vCPUs (Intel Xeon).", "HSE06 single point with band energies (34 atoms, 16 k-points, bands at 4 k-points, spin-polarised): 4.4 min on 16 vCPUs (Intel Xeon).", "HSE06 single point, 4 runs (spin-polarised, cell with vacuum): from 6.7 min (102 atoms, 4 k-points) to 19 min (68 atoms, 9 k-points) on 16 vCPUs, summing to 55 min.", "Together these used 253 vCPU-hours.", "These runs were for 5 cuts of its faces together."]}}